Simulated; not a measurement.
{"molecule": "EtCHO", "what": "The cross section and rate for the ionisation of propanal by electrons, with its polarisability, in the gas", "formula": "C3H6O", "smiles": "CCC=O", "about": "Each species is calculated as one molecule in vacuum, in its lowest form found. Molecules are chosen to fill series, and some have never been made.", "series": ["The ions of aldehydes and ketones, in the gas"], "method": {"structure": "The lowest form found of the neutral, a singlet, from starts that the learned potential OrbMol-v2 proposed. It was relaxed in ωB97X-D3(BJ), in PySCF.", "cross_section": "The binary-encounter-Bethe (BEB) model of Kim and Rudd (Phys. Rev. A 50, 3954), a formula with no fitted constant, on the binding and kinetic energies of Hartree–Fock orbitals from PySCF 2.15.1. Those are in def2-TZVP. The level with the largest share (98%) of the orbital that ωB97X-D3(BJ)'s ion lacks is moved to ωB97M-V's vertical ionisation energy, as is any that lies above that, and the others keep Hartree–Fock's energies, which are often too deep. The rates depend strongly on those levels, so they're rougher than the peak. It's the total over all the ions that a collision gives, but leaves out excitation followed by autoionisation. Orbitals of like energies are listed together.", "on_G₀W₀'s_levels": "The same sum, on ωB97X-D3(BJ)'s orbitals in that basis, with their binding energies from PySCF's G₀W₀ (density-fitted, by analytic continuation), and with no level moved. Each estimates a band of the photoelectron spectrum, without spin–orbit coupling, though beyond about 20 eV a real band often breaks up into satellites. Levels that DFT puts deeper than 40 eV only keep DFT's energies, and are marked so. A level's make-up is Löwdin's, in the free atoms' orbitals.", "dipole_and_polarisability": "ωB97M-V without its VV10 term, in PySCF, with all electrons in x2c-TZVPPall and diffuse functions. The polarisability is the electronic part alone, from the dipole in small static fields."}, "checks_against_measurements": ["On 13 measured peak cross sections of main-group molecules (etchants, CO2 and halides of Si, Ga, Ge and Sn), BEB on Hartree–Fock's levels is off by a mean of 1.54 Å² (20.6%), and it misses the limits that were set beforehand (20% in values, 50% in their differences, and 85% of those with the right sign). Its mean signed error is -9.8%, and its largest is 3.71 Å². Its differences between related molecules are 38% off, and 10 of the 11 that are clearly not zero have the right sign. On those 13, BEB on G₀W₀'s levels is off by 22.7%, and misses the limits too. On 7 more (alcohols, oxides of nitrogen and C2H2), which are too few to judge, the two are off by 12.5% and 20.6%, or 16.1% and 19.5% with a rough value for SiMe4.", "The rates, and the cross sections away from the peak, aren't checked.", "On 240 measured photoelectron bands up to 20 eV, of 50 small closed-shell molecules with no metal (matched in order), G₀W₀ is off by a mean of 0.24 eV (1.6%) and at most 1.0 eV, which passes the limit of 3% that was set beforehand. On 58 measured first bands of closed shells, many with heavy atoms, G₀W₀ is off by a mean of 0.15 eV (1.3%) and at most 0.5 eV, which passes the limit of 3% that was set beforehand. Radicals' aren't checked.", "On 16 measured polarisabilities (of hydrides, halides, three metallocenes and OsO4), ωB97M-V is off by a mean of 0.31 Å³ (3.6%), which passes the limit of 6% that was set beforehand, as do its trends. Its mean signed error is -2.2%, and its largest is 0.93 Å³. Its differences between related molecules are 11% off, and 23 of the 23 that are clearly not zero have the right sign."], "vertical_ionisation_energy_eV": {"ωB97M-V": 9.99, "PBE0-D3(BJ)": 9.86, "r²SCAN-D4": 9.74, "B2GP-PLYP-D3(BJ)": 10.11, "CCSD(T)": 10.13}, "Hartree–Fock_orbitals_[binding_eV,kinetic_eV,electrons]": [[11.5, 54.6, 2, "moved to the ionisation energy"], [13.4, 37.3, 2], [14.2, 33.1, 2], [14.4, 38.1, 2], [14.8, 35.8, 2], [17.1, 52.3, 2], [17.3, 25.5, 2], [18.6, 39.2, 2], [21.0, 43.8, 2], [24.8, 37.6, 2], [28.9, 37.6, 2], [38.0, 72.8, 2], [306.5, 435.9, 6], [559.3, 794.4, 2]], "BEB_cross_section_Å²": {"10 eV": 0.000513, "12 eV": 0.191, "15 eV": 0.646, "20 eV": 2.27, "30 eV": 5.12, "50 eV": 7.79, "70 eV": 8.54, "100 eV": 8.54, "200 eV": 7.01, "500 eV": 4.21, "1000 eV": 2.58}, "its_peak": {"eV": 83, "Å²": 8.63}, "BEB_rate_coefficient_for_Maxwellian_electrons_m³_per_s": {"kT = 2 eV": {"value": 1.2e-16, "with_the_methods'_highest_and_lowest_ionisation_energies": [1.1e-16, 1.3e-16]}, "kT = 3 eV": {"value": 1.1e-15, "with_the_methods'_highest_and_lowest_ionisation_energies": [1e-15, 1.2e-15]}, "kT = 5 eV": {"value": 8.2e-15, "with_the_methods'_highest_and_lowest_ionisation_energies": [8.1e-15, 8.5e-15]}, "kT = 10 eV": {"value": 5e-14, "with_the_methods'_highest_and_lowest_ionisation_energies": [5e-14, 5.1e-14]}}, "on_G₀W₀'s_levels": {"G₀W₀_levels_[binding_eV,kinetic_eV,electrons,make-up]": [[10.3, 58.0, 2, "67% O 2p"], [12.9, 35.5, 2, "42% C 2p, 37% H 1s"], [13.5, 34.7, 2, "57% C 2p, 32% H 1s"], [13.8, 36.4, 2, "67% C 2p, 20% H 1s"], [13.9, 41.9, 2, "45% C 2p, 39% O 2p"], [15.6, 56.5, 2, "52% O 2p, 27% C 2p"], [16.3, 26.7, 2, "65% C 2p, 24% H 1s"], [16.9, 35.5, 2, "58% C 2p"], [19.1, 42.6, 2, "29% H 1s, 28% C 2p"], [22.2, 38.1, 2, "41% C 2s, 27% H 1s"], [25.3, 38.6, 2, "57% C 2s, 23% H 1s"], [32.5, 73.4, 2, "56% O 2s"], [280.5, 435.5, 6, "99% C 1s", "DFT's"], [522.9, 793.8, 2, "100% O 1s", "DFT's"]], "BEB_cross_section_Å²": {"12 eV": 0.148, "15 eV": 0.757, "20 eV": 2.66, "30 eV": 5.81, "50 eV": 8.62, "70 eV": 9.36, "100 eV": 9.3, "200 eV": 7.57, "500 eV": 4.53, "1000 eV": 2.77}, "its_peak": {"eV": 81, "Å²": 9.43}, "BEB_rate_coefficient_for_Maxwellian_electrons_m³_per_s": {"kT = 2 eV": 1.2e-16, "kT = 3 eV": 1.2e-15, "kT = 5 eV": 9.3e-15, "kT = 10 eV": 5.6e-14}, "agreement": "Its first level, at 10.27 eV, is 3% above ωB97M-V's vertical ionisation energy. Its peak is 9% above that on Hartree–Fock's levels, and its rate at kT = 3 eV is 10% above theirs."}, "in_ωB97M-V": {"dipole_moment_D": 2.76, "mean_polarisability_Å³": 6.23}, "atoms_in_ωB97X-D3(BJ)_Å": "C 0.000 0.000 0.000; C 1.389 -0.600 -0.156; C 2.492 0.259 0.405; O 2.326 1.328 0.933; H -0.235 0.165 1.053; H -0.063 0.966 -0.503; H -0.757 -0.663 -0.425; H 1.467 -1.579 0.335; H 1.636 -0.787 -1.209; H 3.515 -0.162 0.302", "run_times": ["ωB97X-D3(BJ) relaxations of a neutral species, with its vibrations, and its single points in four functionals and with spin–orbit coupling, and its ions at that structure, its Hartree–Fock orbitals and its dipole in small fields, in PySCF (10 atoms): 362 s on 4 vCPUs (AMD EPYC).", "ωB97X-D3(BJ) single points of a neutral and its cation, with the neutral's Hartree–Fock orbitals and G0W0 levels, in PySCF (10 atoms): 22 s on 4 vCPUs (AMD EPYC)."]}